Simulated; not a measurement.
{"formula": "TiS2", "space_group": "Fd-3m", "property": "surface energy and work function", "of": {"face": "(1 1 0)", "termination": "half a plane of TiS2, with TiS2 at 1.73 Å beneath it as cut"}, "method": {"name": "r²SCAN on a slab", "program": "dft", "known_error": "In our r²SCAN tests, work functions were 0.2 eV too low on average and up to 0.7 (37 faces of 16 crystals), and five elements' mean surface energies within 21% of measurement; compounds' are untested."}, "notes": ["The surface stress is rough: in our test on one face of a metal, it went from 0.8 to 1.9 N/m with the mesh and the thickness.", "The cut leaves half of one plane on each side, and a face that ends in a whole plane can have very different values.", "The cut breaks 11.7 Ti–S (2.43 Å) bonds per nm², for the two new faces together.", "The slab is bare and stoichiometric. A learned potential (PET-OMat) chose its cut and starting positions, from which r²SCAN relaxed it. A reconstruction may have been missed, and no other thickness was tried.", "The remaining notes are on the crystal's structure and ground state.", "A real form can lie above another if it is made at high pressure or temperature. DFT can also misrank two forms, as r²SCAN puts rutile above anatase, and hcp Co above bcc."], "caution": "Some of these results are doubtful; see the notes after them.", "structure": {"origin_choice": 2, "cell": {"a": 9.813}, "sites": [["Ti", "16c", 0, 0, 0], ["S", "32e", 0.2473, 0.2473, 0.2473]], "relaxed_in": "r²SCAN", "starting_structure": "a calculated one from the Materials Project", "slab": {"atoms": 36, "thickness_A": 10.4, "surface_cell": {"a": 6.94, "b": 9.81, "gamma": 90.0}}}, "values": {"surface_energy_J_per_m2": 0.58, "work_function_eV": null, "tensile_surface_stress_averaged_over_directions_N_per_m": -0.1, "outer_atoms_move_out_from_slab_middle_A": {"Ti": -0.52, "S": 0.1}}, "ground_state": {"method": "r²SCAN", "program": "dft", "energy_above_hull_meV_per_atom": 17, "magnetic_order": "none"}, "notes_on_the_results": {"notes": ["The crystal has next to no gap, but the slab has one of 0.44 eV, and its Fermi level is taken at the middle of that. So its levels are unreliable, and aren't given as values.", "The remaining notes are on the crystal's structure and ground state.", "The crystal lies 17 meV per atom above another structure of this formula, one from the Materials Project in space group P-3m1.", "The ground state's bands, in r²SCAN, touch or overlap only slightly, and that functional can close a real gap."]}, "run_times": {"this_property": ["The learned potential PET-OMat, first guess at the structure, which DFT may not use (12 atoms): 10 s on 4 vCPUs (Intel Xeon).", "The learned potential PET-OMat, screening and relaxations of candidate slabs, 3 runs (at most 112 atoms): from 58 s (1 face) to 3.9 min (8 faces) on 16 vCPUs (AMD EPYC), summing to 6.7 min.", "r²SCAN relaxation in a fixed cell, 2 runs (36 atoms, cell with vacuum): 4 s (36 k-points, 4 steps) and 4 s (24 k-points, 5 steps) on one H100 GPU.", "r²SCAN relaxation in a fixed cell (48 atoms, 18 k-points, cell with vacuum, 5 steps): 38 s on 16 vCPUs (AMD EPYC).", "r²SCAN single point, 3 runs: from 30 s (12 atoms, 896 k-points) to 79 s (36 atoms, 64 k-points, cell with vacuum) on 4 vCPUs, summing to 2.7 min.", "r²SCAN single point, 3 runs: from 32 s (48 atoms, 40 k-points, cell with vacuum) to 56 s (24 atoms, 480 k-points) on 16 vCPUs, summing to 2.0 min.", "r²SCAN single point with band energies (36 atoms, 64 k-points, bands at 10 k-points, cell with vacuum): 1.8 min on 4 vCPUs (AMD EPYC 7R32).", "r²SCAN single point with band energies, 2 runs (bands at 14 k-points, cell with vacuum): 37 s (36 atoms, 48 k-points) and 50 s (48 atoms, 40 k-points) on 16 vCPUs (AMD EPYC).", "Together these used 3.2 vCPU-hours and 8 s of an H100.", "These runs were for 3 cuts of its faces together."]}}